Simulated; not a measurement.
{"formula": "MnSeS", "space_group": "R3m", "property": "magnetic ground state among collinear orders", "method": {"name": "r²SCAN+rVV10", "program": "dft", "known_error": "On insulators without a U in our tests, it told rightly whether a magnet has a net moment or is an antiferromagnet in 124 of 135, missed measured ordered moments by 0.4 μB on average, and gave an order to 9 of 22 that really have none. Its competing phases and elements may have used one too. Put on one zero, their energies agreed within 0.13 meV per atom in nine of ten, but about one magnetic run in fifty ended in another state."}, "notes": ["The moments are spins alone, and a site's is that within a sphere whose radius is about 0.4 of its atom's shortest bond."], "caution": "Some of these results are doubtful; see the notes after them.", "structure": {"cell": {"a": 3.421, "c": 17.693}, "sites": [["Mn", "3a", 0, 0, 0], ["Se", "3a", 0, 0, 0.2501], ["S", "3a", 0, 0, 0.7381]], "relaxed_in": "r²SCAN+rVV10", "starting_structure": "a calculated one from the Alexandria database"}, "values": {"magnetic_order": "antiferromagnetic", "kind_of_order_is_decided_in_this_method": true, "net_moment_μB_per_formula_unit": 0.0, "site_moments_μB": {"Mn": [3.02, -3.02], "Se": [0.19, -0.19, 0.04, -0.04], "S": [0.1, -0.1, 0.02, -0.02]}, "list_of_orders": [{"order": "spins opposed in none of the Mn–Mn pairs at 3.44 Å and all at 6.19 Å", "energy_meV_per_magnetic_atom": -1.0}, {"order": "spins opposed in none of the Mn–Mn pairs at 3.44 Å and half at 6.19 Å", "energy_meV_per_magnetic_atom": -0.2}, {"order": "parallel spins", "energy_meV_per_magnetic_atom": 0}, {"order": "the ground state's order (spins opposed in 1/3 of the Mn–Mn pairs at 3.44 Å and 1/6 at 6.19 Å)", "energy_meV_per_magnetic_atom": 3.0}]}, "ground_state": {"method": "r²SCAN+rVV10", "program": "dft", "energy_above_hull_meV_per_atom": 8}, "notes_on_the_results": {"notes": ["By their coarse meshes of k-points, the list's energies can be several meV off.", "The crystal's relaxation began in space group Cm with 3 atoms in the primitive cell, and ended within 0.03 Å of the higher symmetry of space group R3m.", "Spins are opposed in 1/3 of the Mn–Mn pairs at 3.42 Å. The spins form (101) layers 2.9 Å apart, two up and two down.", "This is the lowest state found from 13 collinear starts. The list's distances and energies, per Mn, are from rougher runs with fewer k-points, on the structure relaxed from parallel spins. With the two compared states relaxed and with the full k-points, this state lies 2.6 meV per Mn below parallel spins. The order that is lowest in the list ends 1.3 meV per Mn above this one. The list leaves out further states, from +3.3 up.", "By our own fit to the orders' energies, the couplings compete. So a non-collinear order, which this search leaves out, may be lower on the undistorted crystal, although this order's distortion can make up for that.", "In its magnetic order, a distortion strains the crystal by up to 0.4% and shifts atoms by up to 0.02 Å, which is averaged out in the structure that is given.", "Calculated moments can open a gap as narrow as this crystal's in one that is really a metal, as r²SCAN's do in TaSe₂, though a real gap may also be wider."]}}